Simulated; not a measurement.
{"formula": "PbSe", "space_group": "Fm-3m", "property": "the electronic and static permittivities, Born charges and optical vibrations at Γ", "method": {"name": "the dielectric response, starting from the crystal as relaxed in r²SCAN+rVV10", "program": "our DFT code", "run_in": "r²SCAN+rVV10", "as_run": ["Our DFT code calculated the response to a field by perturbation theory in r²SCAN, and the vibrations at Γ from displacements in r²SCAN+rVV10, for the relaxed crystal."], "by_quantity": ["birefringence: r²SCAN, of the electrons alone, at long wavelengths; in size", "electronic permittivity: r²SCAN", "refractive index: r²SCAN, of the electrons alone, at long wavelengths"], "in_general": "Perturbation theory gives the electronic permittivity and, except in most magnets, the Born charges. Where it can't take the ground state's functional, another stands in. Harmonic vibrations give the ions' part. Against measurements, r²SCAN's electronic permittivity was typically 5% off (HSE06's 2%), at worst 31% high or 66% low, and the top frequency 3%. Across 120 crystals, r²SCAN's static permittivity was typically 4% off below 20, and 21% above. Our DFT code gives the electrons' response and force constants. A repeat uses VASP. Our own scripts take slopes where runs give only forces or Berry phases, impose symmetry and sum rules, find the modes, and apply Gonze and Lee's formulas."}, "notes": ["Our DFT code calculated the response to a field by perturbation theory in r²SCAN, and the vibrations at Γ from displacements in r²SCAN+rVV10, for the relaxed crystal."], "caution": "Some of these results are doubtful; see the notes after them.", "structure": {"cell": {"a": 6.14}, "sites": [["Pb", "4a", 0, 0, 0], ["Se", "4b", 0.5, 0.5, 0.5]], "relaxed_in": "r²SCAN+rVV10", "starting_structure": "a measured one from the Crystallography Open Database"}, "values": {"electronic_permittivity": "17.58 (in r²SCAN)", "static_permittivity": 198.0, "refractive_index": "4.193 (in r²SCAN)", "birefringence": "0 (in r²SCAN)", "lowest_optical_vibration_at_Γ_in_cm⁻¹": 44, "highest_vibration_at_Γ_without_the_longitudinal_shift_in_cm⁻¹": 44, "highest_vibration_at_Γ_with_the_longitudinal_shift_in_cm⁻¹": 148}, "notes_on_the_results": {"notes": ["Electronic permittivity ε∞, with the ions held: 17.58. Well below the gap and above the vibrations, the mean gives a refractive index of 4.193. In r²SCAN, whose gaps are usually too narrow, the least direct gap is only 0.57 eV, and spin–orbit coupling is left out, so the index and the figures that follow from it may be far off.", "Born charges in e, as means over directions: Pb +4.85, Se −4.85.", "Static permittivity, with the ions free and the cell held: 198. The ions' part comes from the vibration at 44 cm⁻¹, whose kinetic energy is 72% Se and 28% Pb.", "Optical vibrations at Γ, without the longitudinal shift, in cm⁻¹: 44* (×3). Those marked * are infrared-active. With the field that a long polar wave brings, the highest frequency in any direction is 148 cm⁻¹."], "on_the_method": {"caveats": ["In r²SCAN, whose gaps are usually too narrow, the least direct gap is only 0.57 eV, and spin–orbit coupling is left out, so the index and the figures that follow from it may be far off."]}}, "run_times": {"this_calculation": ["Our DFT code, r²SCAN+rVV10 finite-difference Γ-point phonons with their ground state (2 atoms, 9×9×9 k-mesh): 13 s on 4 vCPUs (Intel Xeon).", "Our DFT code, r²SCAN+rVV10 finite-difference Γ-point phonons with their ground state (2 atoms, 14×14×14 k-mesh): 38 s on 16 vCPUs (Intel Xeon).", "Our DFT code, r²SCAN DFPT permittivity and Born charges with their ground state (2 atoms, 9×9×9 k-mesh, 12×12×12 non-uniform k-mesh for the field's response in a reduced basis): 42 s on 4 vCPUs (Intel Xeon).", "Together these used 14 vCPU-minutes."]}}